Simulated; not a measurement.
{"fragment": "CH3CH2CH2CH2", "formula": "C4H9", "face": "Ru(10-15)", "about": "Part of a network of reactions for the thermal atomic layer deposition of Ru on itself. The slab was cut from the crystal at rev-vdW-DF2's lattice (a = 2.711, c = 4.276 Å), and is 7.2 Å thick, with its lowest 50% of atoms held. It has narrow (0001) terraces, between steps of both close-packed sorts. In rev-vdW-DF2's tests of this slab with Cl, CO and an adatom, a finer k-mesh than the energies' moved an energy of adsorption by up to 0.01 eV (0.6%), a wider cell (where the site was the same) by 0.01 eV (0.6%), and more held layers by 0.13 eV (7.0%), where the percentages are of those energies' mean size.", "method": "Plane-wave PAW DFT. rev-vdW-DF2 made the structures and vibrations, from starts that learned potentials proposed, and r²SCAN+rVV10, optB88-vdW and RPBE are single points on those structures. optB88-vdW is close kin to rev-vdW-DF2, so their agreement shows little, and RPBE has no dispersion, so it binds large fragments too weakly. A star marks what is adsorbed. Each fragment is alone in its cell on a clean face, where a film that grows is crowded and rough. Energies are electronic, with no zero-point energy unless they say so. The slab is Ru80, with its lowest 40 atoms held, in a cell of 1.35 nm² by 25 Å, with a dipole correction. Its k-mesh is 2×2 shifted for structures and 3×3 for energies, which are extrapolated from a Gaussian smearing of 0.2 eV. Each energy had a search for lower electronic states. rev-vdW-DF2's also tested for a magnet, and the other methods have spin only where it found one. Free molecules and solids were relaxed in rev-vdW-DF2 too, in cells and meshes of their own, and each method has one cutoff for them and the slab. Atoms count as bonded within 1.22 times the sum of their covalent radii plus 0.1 Å, and hollows of different stacking aren't told apart. Wavenumbers are with the slab held still, so by the reduced mass the stretch of a bond to one of its atoms is too low, by up to about half where that atom is much the lighter.", "search": "The learned potential PET-MAD relaxed 112 starts, which were made by docking it at random sites. It then tried 64 changes to the lowest. Another learned potential relaxed 144 more starts. DFT relaxed 5 of the proposed structures.", "known_errors": ["Against 9 binding energies of H, O and small molecules on Ru, Rh and Ir, derived from measurements, the mean absolute error was 0.33 eV (29% of the mean size) in rev-vdW-DF2, 0.49 (43%) in r²SCAN+rVV10, 0.33 (29%) in optB88-vdW and 0.29 (25%) in RPBE. In rev-vdW-DF2, all of them were too strong. RPBE's error is mostly that of NH₃ and two alkanes, which it binds too weakly or not at all. In rev-vdW-DF2, 7 differences between them of over 0.2 eV (0.61 on average) were 25% off, and 100% had the right sign. So rev-vdW-DF2 missed our pass mark (0.2 eV and 25%, with differences under 50% off and 85% right in sign). Trends between faces are barely tested. No measured case had a halogen, a precursor or a large ligand, or was on Mo or a compound.", "A random 75 early fragments were searched again, about three times as hard and from another seed. In rev-vdW-DF2 that found a state over 0.1 eV lower (3% of a mean formation energy) in 6 of them, by at most 0.8 eV. The larger ones among them had had about 50 to 65 starts on PET-MAD, where later ones have 112."], "first_starts_that_became_something_else_on_PET-MAD": {"CH3CH2CHCH2* + H*": 2}, "formation_energy_eV": {"reaction": "4 CH4(g) → CH3CH2CH2CH2* + 3.5 H2(g)", "rev-vdW-DF2": 1.47, "r²SCAN+rVV10": 1.54, "optB88-vdW": 1.51, "RPBE": 2.91, "range": "1.44 eV, 78% of their mean size (0.07 eV without RPBE)", "signs": "agree"}, "in_rev-vdW-DF2": {"bonded": "C to 2 Ru; C to 1 Ru; H to 1 Ru", "bonds_to_the_slab_Å": {"C1–Ru(s)": [2.17, 2.32], "C4–Ru(s)": [2.37], "H6–Ru(s)": [1.85]}, "own_bonds_Å": {"C1–C4": 1.5, "C4–H6": 1.21, "C4–C7": 1.53, "C7–C10": 1.52}, "bader_charge_e": -0.21, "bader_charges_e": {"C1": -0.27, "C4": -0.03, "C7": 0.06, "C10": 0.02}, "work_function_eV": {"clean": 4.87, "with_it": 4.35}, "d_band_centre_of_the_bonded_atoms_when_clean_eV": -1.32, "largest_move_of_a_slab_atom_Å": 0.09, "wavenumbers_cm-1": "42 51 91 131 161 228 291 299 416 447 616 672 798 833 955 977 1027 1050 1098 1128 1163 1233 1268 1318 1338 1366 1414 1440 1443 1582 1840 2549 2885 2914 2939 2950 2980 3008 3027", "poses_and_their_eV_above_it_on_the_structures_mesh": [["C to 2 Ru; C to 1 Ru; H to 1 Ru", 0.0], ["C to 2 Ru; C to 1 Ru; H to 1 Ru", 0.03], ["C to 2 Ru; C to 1 Ru; H to 1 Ru", 0.16], ["C to 2 Ru", 0.17], ["C to 2 Ru", 0.2]], "structure_Å": "C1 0.00 0.00 1.65; H2 0.50 -0.99 1.90; H3 -1.06 -0.06 1.92; C4 0.76 1.14 2.26; H5 0.16 1.67 3.02; H6 0.91 2.08 1.50; C7 2.18 0.85 2.74; H8 2.69 0.24 1.97; H9 2.11 0.22 3.64; C10 3.00 2.11 3.02; H11 3.12 2.71 2.10; H12 2.52 2.74 3.78; H13 4.01 1.85 3.38; Ru(s) 0.32 1.29 -0.07; Ru(s) 0.61 -1.36 -0.12"}, "run_times": ["a search for a fragment's poses with the learned potential PET-MAD (93 atoms): 556 s on 16 vCPUs (AMD EPYC).", "relaxations with a learned potential, and not DFT (93 atoms): 28 s on one shared H100.", "rev-vdW-DF2 relaxation of a slab, 6 runs (80 to 93 atoms): 45 to 437 s each on 16 vCPUs (AMD EPYC).", "rev-vdW-DF2 single point on a slab, with a search for lower electronic states, 3 runs (80 to 93 atoms): 31 to 881 s each on 16 vCPUs (AMD EPYC, Intel Xeon).", "r²SCAN+rVV10 single point on a slab, with a search for lower electronic states, 2 runs (80 to 93 atoms): 170 to 224 s each on 16 vCPUs (AMD EPYC).", "optB88-vdW single point on a slab, with a search for lower electronic states, 2 runs (80 to 93 atoms): 45 to 69 s each on 16 vCPUs (AMD EPYC).", "RPBE single point on a slab, with a search for lower electronic states, 2 runs (80 to 93 atoms): 39 to 83 s each on 16 vCPUs (AMD EPYC, Intel Xeon).", "rev-vdW-DF2 force constants of an adsorbate by finite differences in the DFT code, 3 runs (93 atoms): 553 to 1,392 s each on 16 vCPUs (AMD EPYC, Intel Xeon)."]}